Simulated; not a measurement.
{"material": "amorphous C₅₇H₂₅Si₁₈ at 2.700 g/cm³", "nominal_atomic_percent": {"C": 57.0, "H": 25.0, "Si": 18.0}, "how_its_cells_were_made": "Learned potentials (NEPs) cooled 6 melts of about 120 atoms (starting temperature 4000 K) at 8.8 K/ps, at the stated density. Of several coolings of each, the amorphous one of lowest energy was annealed by the learned potential PET-MAD. The amorphous ones were 5 from NEP89 and 1 from the NEP fitted to PBEsol. VASP, in r²SCAN+rVV10 without spin, then relaxed each glass's atoms at 0 K. Springs hindered gas molecules from forming while it was hot. The density is an input. So fast a quench leaves far more dangling bonds than a real film has, and the composition may really crystallise or unmix.", "cell": "Number 5 of 6. One cell's values scatter about the glass's.", "atoms_in_the_cell": {"C": 67, "H": 30, "Si": 21}, "structure": {"method": "A learned potential's quench, last relaxed in r²SCAN+rVV10 by our DFT code.", "cubic_cell_side_angstrom": 9.569, "positions_angstrom": {"C": [[5.77, 7.77, 7.46], [3.66, 8.42, 8.65], [6.31, 7.56, 6.13], [2.88, 0.25, 6.78], [6.34, 2.07, 2.63], [2.62, 1.18, 8.83], [8.05, 8.09, 8.22], [7.76, 5.16, 0.8], [7.98, 1.42, 4.52], [2.85, 5.93, 9.23], [2.28, 4.17, 1.46], [3.14, 0.08, 8.12], [1.91, 1.97, 7.87], [3.33, 8.91, 5.72], [5.78, 1.44, 7.7], [4.67, 4.96, 7.19], [3.2, 5.34, 1.06], [4.74, 4.98, 5.72], [0.2, 3.52, 7.95], [2.73, 1.94, 0.48], [2.18, 3.19, 0.3], [8.66, 6.81, 3.24], [7.13, 4.91, 9.12], [4.19, 6.01, 8.21], [6.85, 1.97, 6.73], [8.26, 2.64, 1.08], [6.43, 6.07, 3.85], [1.95, 7.0, 3.69], [8.48, 6.71, 7.77], [7.16, 4.49, 2.08], [6.18, 3.91, 8.91], [6.19, 1.38, 9.19], [0.17, 6.6, 7.28], [3.82, 2.28, 6.23], [5.49, 3.78, 7.6], [5.98, 8.37, 0.25], [4.51, 0.01, 4.98], [1.7, 3.34, 8.41], [5.87, 4.03, 5.16], [4.3, 7.46, 7.6], [6.75, 8.52, 3.51], [8.49, 9.46, 1.41], [6.49, 3.42, 6.45], [9.2, 5.38, 3.47], [9.16, 5.56, 0.74], [7.5, 5.62, 7.84], [9.41, 2.73, 2.06], [3.27, 1.58, 1.79], [0.1, 8.68, 5.22], [4.5, 8.59, 0.33], [6.58, 8.13, 8.48], [7.38, 7.17, 3.49], [6.88, 3.03, 1.57], [3.78, 8.26, 1.69], [5.97, 2.86, 0.33], [0.08, 4.19, 6.61], [1.02, 7.78, 7.54], [3.7, 7.51, 6.17], [7.21, 1.09, 5.58], [8.04, 4.38, 3.57], [4.33, 1.51, 4.97], [2.42, 1.63, 6.5], [4.67, 2.46, 7.51], [5.99, 5.37, 2.57], [0.82, 5.52, 6.51], [5.55, 0.24, 0.45], [7.06, 4.93, 4.61]], "H": [[3.4, 1.55, 4.37], [4.01, 2.47, 8.36], [5.73, 6.08, 1.78], [2.86, 6.83, 6.12], [6.54, 6.02, 7.54], [1.85, 5.39, 6.87], [8.96, 9.15, 4.55], [4.96, 5.95, 8.98], [0.48, 3.52, 5.84], [4.91, 2.88, 0.66], [3.76, 4.86, 5.21], [9.13, 4.01, 8.66], [2.09, 5.29, 8.81], [8.44, 3.34, 0.29], [1.77, 7.81, 6.77], [2.36, 4.02, 7.86], [8.02, 8.49, 1.32], [7.77, 2.04, 7.35], [0.65, 2.04, 1.8], [3.57, 3.27, 5.87], [9.54, 5.6, 9.3], [5.09, 4.77, 2.77], [2.03, 4.47, 4.53], [4.21, 4.92, 0.95], [7.32, 7.18, 6.05], [9.37, 6.6, 1.13], [5.46, 0.45, 7.42], [9.44, 7.62, 5.19], [6.42, 7.81, 1.07], [8.58, 8.28, 9.15]], "Si": [[9.33, 9.07, 7.01], [1.53, 1.9, 4.64], [7.85, 4.62, 6.34], [2.99, 3.05, 2.96], [0.58, 7.62, 2.67], [1.12, 5.64, 4.62], [5.04, 6.71, 4.99], [2.48, 9.55, 2.28], [4.88, 8.73, 3.24], [8.08, 1.13, 0.09], [0.03, 1.58, 7.96], [0.5, 4.5, 1.94], [1.85, 8.91, 4.45], [7.55, 0.52, 2.93], [6.3, 9.11, 5.26], [9.0, 2.76, 3.87], [0.75, 9.05, 0.98], [3.41, 6.63, 2.58], [5.22, 2.79, 3.94], [2.01, 7.64, 9.11], [5.02, 1.0, 1.98]]}}, "density": {"method": "It's an input.", "g_per_cm3": 2.7}, "pressure": {"method": "The static pressure at that density, in r²SCAN+rVV10 by our DFT code.", "known_error": "It was within 1.5 GPa of VASP's in 19 films. It depends on the quench, and isn't a prediction of a deposited film's stress.", "caution": "Some of these results are doubtful; see the notes after them.", "gpa": 10.8, "notes_on_the_results": {"caution": ["At this density the quenched network is strongly compressed, so the values below aren't those of a film that is free of stress."]}}, "thermal_conductivity": {"method": "Calculated by the harmonic theory of Allen and Feldman, in r²SCAN+rVV10 without spin, by our plane-wave PAW DFT code. That relaxed the cell's atoms again at its volume, to 0.003 eV/Å, and found its force constants by perturbation theory, at 500 eV and the k-point (¼, ¼, ¼). They were interpolated to 4×4×4 wavevectors. The long-ranged forces of the Born charges are left out in this cell, where the filled and empty levels at that k-point, which may be a defect's, lie within 0.5 eV, and the levels there are smeared by 0.05 eV. A mode's diffusivity sums its couplings to the others by the heat flux, and we gave that sum's delta function a Gaussian's standard deviation of 2.3 meV, which is four spacings of the lower half of the modes. The modes have Bose–Einstein statistics, and the structure is frozen at every temperature. Anharmonicity, the long free paths of sound waves, any electrons' heat and a film's interfaces are left out.", "known_error": "It failed its check, and can read far too low. For 17 films of silicon nitride, silicon and carbon at room temperature, it gave a median 0.7 of the measured value, and 0.4 to 1.0 for eight in ten. It told them apart no better than one constant does. Hydrogenated silicon came out at a third of the measured value, and a bulk diamond-like carbon at under a tenth. Three carbon films read 0.8 to 1.5 at room temperature, and 0.4 to 0.9 at 100 K.", "cautions": ["Some of these results are doubtful; see the notes after them."], "at_300_k_w_per_m_k": 1.13, "along_x_y_and_z_at_300_k_w_per_m_k": [0.976, 1.15, 1.25], "by_temperature_w_per_m_k": {"100 K": 0.406, "150 K": 0.66, "200 K": 0.86, "250 K": 1.01, "300 K": 1.13, "400 K": 1.28, "500 K": 1.38, "600 K": 1.44}, "notes_on_the_results": {"cautions": ["In this cell, halving or doubling the Gaussian changes the value at 100 K by 21%."]}}, "run_times": ["r²SCAN+rVV10 relaxation, perturbation theory and Allen–Feldman sums in our DFT code (118 atoms): 407 s on 16 vCPUs (AMD EPYC)."]}